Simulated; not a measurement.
{"formula": "Ba2Sr5Zn", "space_group": "Pbam", "property": "magnetic ground state among collinear orders", "method": {"name": "r²SCAN", "program": "dft", "known_error": "On metals with no moment on V to Ni or in an f shell in our tests, it told rightly whether a magnet has a net moment or is an antiferromagnet in 4 of 7, gave moments to 7 of 18 that have no magnetic order, and made weak magnets' moments several times too large. Its competing phases and elements may have used any of our builds. Put on one zero, their energies agreed within 0.13 meV per atom in nine of ten, but about one magnetic run in fifty ended in another state."}, "notes": ["The moments are spins alone, and a site's is that within a sphere whose radius is about 0.4 of its atom's shortest bond.", "A label such as Sr1 counts that element's sites, in the structure's order.", "r²SCAN can give a metal moments that are too large, or that the real one lacks, and can choose the wrong order."], "caution": "Some of these results are doubtful; see the notes after them.", "structure": {"cell": {"a": 10.414, "b": 18.832, "c": 4.213}, "sites": [["Ba", "4g", 0.1907, 0.3932, 0], ["Sr", "2b", 0, 0, 0.5], ["Sr", "4g", 0.1843, 0.606, 0], ["Sr", "4h", 0.0043, 0.2194, 0.5], ["Zn", "2d", 0, 0.5, 0.5]], "relaxed_in": "r²SCAN", "starting_structure": "a calculated one from the Alexandria database"}, "values": {"magnetic_order": "ferromagnetic", "kind_of_order_is_decided_in_this_method": true, "net_moment_μB_per_formula_unit": 0.8, "magnetisation_T": 0.022, "site_moments_μB": {"Sr1": 0.09, "Sr3": -0.03, "Zn": 0.09}, "spin_polarisation_at_fermi_level_percent": -35, "list_of_orders": [{"order": "parallel spins", "energy_meV_per_magnetic_atom": 0}, {"order": "parallel spins with another filling of the orbitals", "energy_meV_per_magnetic_atom": 45}, {"order": "no moments", "energy_meV_per_magnetic_atom": 169}]}, "ground_state": {"method": "r²SCAN", "program": "dft", "energy_above_hull_meV_per_atom": 25}, "notes_on_the_results": {"notes": ["By their coarse meshes of k-points, the list's energies can be several meV off.", "The polarisation is averaged over about 0.1 eV, and is negative since it favours the minority spin.", "This is the lowest state found from five collinear starts. The list's distances and energies, per Zn, are from rougher runs with fewer k-points, on the structure relaxed from parallel spins. With the two compared states relaxed and with the full k-points, the best other state lies 163 meV per Zn higher. Most of the moment lies outside the spheres of the atoms that count as magnetic, so these energies aren't couplings between those atoms' spins."]}}